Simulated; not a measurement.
{"formula": "Tl2AgScCl6", "space_group": "I4/m", "property": "refractive index and optical absorption", "method": {"name": "r²SCAN+rVV10 by independent particles, moved to HSE06's gap, without excitons, local fields, phonons or spin–orbit coupling", "program": "dft", "known_error": "In our tests on 54 crystals with direct gaps over 1.2 eV, it missed the refractive index measured below the gap by 3% on average, while Abbe numbers were about a quarter too high, and absorption near the edge was often only half the measured."}, "notes": ["If p, d or f levels of Tl form a band edge, spin–orbit coupling mixes them, which can brighten a weak or forbidden transition, though not one that parity forbids.", "The onsets share the error of HSE06's gap. In our tests on ten halides of Tl or Pb, HSE06 without spin–orbit coupling missed the measured gap by 0.3 eV on average, either way.", "In our tests on five halides of Tl or Pb, HSE06's gap with the coupling was 0.4 to 1.0 eV narrower than the measured one.", "Coordinates of k are in the reciprocal axes of the conventional cell.", "The remaining notes are on the crystal's structure and ground state.", "r²SCAN+rVV10 puts Cu's and Ag's filled d levels too high, so such a compound's gap is typically 1 to 2 eV too narrow, and can close."], "caution": "Some of these results are doubtful; see the notes after them.", "structure": {"cell": {"a": 7.045, "c": 10.518}, "sites": [["Tl", "4d", 0, 0.5, 0.25], ["Ag", "2a", 0, 0, 0], ["Sc", "2b", 0, 0, 0.5], ["Cl", "4e", 0, 0, 0.263], ["Cl", "8h", 0.1987, 0.3196, 0]], "relaxed_in": "r²SCAN+rVV10", "starting_structure": "a calculated one from the Open Quantum Materials Database"}, "values": {"refractive_index_at_long_wavelengths": 1.96, "electronic_permittivity": 3.85, "refractive_index_at_589_nm": 2.01, "refractive_index_at_589_nm_by_polarisation": {"across c": 2.01, "along c": 2.02}, "birefringence_at_long_wavelengths": 0.017, "birefringence_at_589_nm": 0.017, "abbe_number": 28, "onset_of_direct_absorption_at_1_per_μm_eV": 4.67, "onset_above_band_gap_eV": 0.17, "onset_of_direct_absorption_at_10_per_μm_eV": 4.71, "direct_absorption_at_589_nm_per_μm": 0, "efficiency_of_an_ideal_solar_cell_0.5_μm_thick_by_direct_absorption_percent": 0.0}, "ground_state": {"method": "r²SCAN+rVV10", "program": "dft", "energy_above_hull_meV_per_atom": 1, "magnetic_order": "none"}, "notes_on_the_results": {"notes": ["Every transition is moved up by 1.23 eV, which makes the least direct gap 4.55 eV, as in HSE06. The band gap in HSE06 is 4.49 eV, and without phonons nothing is absorbed between the two.", "The transition across r²SCAN+rVV10's least direct gap, at the zone-boundary point k = (0.5, 0, 0.5), is forbidden or nearly so: its Kane energy 2|p|²/m is under 0.01 eV. The first transition at that point whose mean Kane energy is 1 eV or more lies 1.54 eV higher.", "The polarisations' onsets lie close together: their spread, from where one reaches 1 per μm to where all do, is 0.06 eV.", "Up to 12 eV, the mean ε₂, smoothed by 0.1 eV, has peaks of 1.1 at 4.8 eV, 6.1 at 6.5 eV and 6.2 at 7.7 eV.", "Spin–orbit coupling, which is left out, narrows the least direct gap by 0.11 eV, and may move the onsets by as much."]}, "run_times": {"this_property": ["HSE06 single point with band energies (10 atoms, 3×3×3 k-mesh, bands at 7 k-points): 18 s on 16 vCPUs (Intel Xeon).", "r²SCAN+rVV10 single point with independent-particle optics (10 atoms, 4×4×4 k-mesh, 102 bands, k·p interpolation between the k-points): 50 s on 4 vCPUs (Intel Xeon).", "r²SCAN+rVV10 single point with independent-particle optics (10 atoms, 4×4×4 k-mesh, 1 k-point for the optics, 26 empty bands): 22 s on 4 vCPUs (Intel Xeon).", "Together these used 9.6 vCPU-minutes."]}}